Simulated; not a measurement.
{"formula": "NaLiScCl5", "space_group": "C2/c", "property": "relaxed structure and formation energy", "method": {"name": "r²SCAN+rVV10", "program": "dft"}, "notes": ["A learned potential took the relaxation's first steps, and DFT finished it. No distortion of lower symmetry was looked for, except any that an order of spins or orbitals brings, so the crystal may be unstable against one.", "The hull is built from a list of measured and predicted phases of these elements, in the same method. Most of those were relaxed by a learned potential and then loosely by DFT, which in a few left the potential's cell as it was.", "In our tests the cohesive energies of 22 transition metals missed by 0.4 eV per atom on average, and a compound carries its elements' errors in proportion.", "A label such as Cl1 counts that element's sites, in the structure's order.", "The formation energy is relative to bcc Na, bcc Li, hcp Sc (ferromagnetic in r²SCAN+rVV10, unlike the real metal; the moments lower that metal by about 40 meV per Sc atom) and Cl₂ molecules.", "Our list of phases has no other structure of this formula, so none was compared.", "The gap of a halide in r²SCAN+rVV10 is typically 25 to 35% too narrow, by our tests."], "structure": {"cell": {"a": 7.798, "b": 11.463, "c": 9.161, "beta": 111.29}, "sites": [["Na", "4e", 0, 0.3824, 0.25], ["Li", "4e", 0, 0.6966, 0.25], ["Sc", "4a", 0, 0, 0], ["Cl", "4e", 0, 0.092, 0.25], ["Cl", "8f", 0.1433, 0.1833, 0.6283], ["Cl", "8f", 0.1839, 0.4265, 0.9512]], "relaxed_in": "r²SCAN+rVV10", "before_relaxation": {"source": "a calculated one from the Alexandria database", "space_group": "C2/c", "cell": {"a": 7.907, "b": 11.958, "c": 9.393, "beta": 112.37}, "sites": [["Na", "4e", 0, 0.3923, 0.25], ["Li", "4e", 0, 0.7056, 0.25], ["Sc", "4a", 0, 0, 0], ["Cl", "4e", 0, 0.0828, 0.25], ["Cl", "8f", 0.1432, 0.1778, 0.6268], ["Cl", "8f", 0.1856, 0.4249, 0.9421]]}}, "values": {"formation_energy_eV_per_atom": -2.288, "energy_above_hull_meV_per_atom": 38, "cohesive_energy_eV_per_atom": 3.98, "band_gap_eV": 4.13, "gap_is_direct": true, "least_direct_gap_eV": 4.13, "density_g_per_cm3": 2.19, "volume_Å3_per_atom": 23.84, "magnetic_order": "none", "dimensions_of_bonding": 3, "is_polar": false, "nearest_neighbours_Å": {"Li–Cl": 2.3, "Sc–Cl": 2.47, "Na–Cl": 2.7}, "neighbours": {"Na": "7 Cl (4 at 2.70 to 2.89 and 3 at 3.33 to 3.56 Å) [2 more Cl at 3.96 Å]", "Li": "4 Cl (2 at 2.30 and 2 at 2.35 Å) [LiCl₄ tetrahedron, angles 104 to 118°]", "Sc": "6 Cl (2 at 2.47, 2 at 2.49 and 2 at 2.52 Å) [ScCl₆ octahedron, angles 86 to 94°]", "Cl1": "2 Sc at 2.52 Å (131° apart) and 1 Na at 3.33 Å", "Cl2": "1 Li at 2.30 Å, 1 Sc at 2.47 Å and 1 Na at 2.70 Å", "Cl3": "1 Li at 2.35 Å, 1 Sc at 2.49 Å and 2 Na at 2.89 and 3.56 Å"}, "shortest_distances_of_other_pairs_Å": {"Na–Li": 3.6, "Na–Sc": 3.97}, "lowest_mixture_of_other_formulas": [{"formula": "Na3ScCl6", "space_group": "P2_1/c", "share_of_atoms": 0.417, "formation_energy_eV_per_atom": -2.299, "structure_is_from": "the Materials Project"}, {"formula": "ScCl3", "space_group": "R-3", "share_of_atoms": 0.333, "formation_energy_eV_per_atom": -2.51, "structure_is_from": "the Materials Project"}, {"formula": "LiCl", "space_group": "Fm-3m", "share_of_atoms": 0.25, "formation_energy_eV_per_atom": -2.126, "structure_is_from": "the Materials Project"}], "energy_above_that_mixture_meV_per_atom": 38}, "notes_on_the_results": {"notes": ["Through its 7 Cl, Na shares edges with 2 Na, 1 Li and 2 Sc, and corners with 4 Li and 4 Sc. Through its 4 Cl, Li shares an edge with 1 Na, and corners with 4 Na and 4 Sc. Through its 6 Cl, Sc shares edges with 2 Na, and corners with 4 Na, 4 Li and 2 Sc (Sc–Cl–Sc 131°).", "No moments survive from a start with parallel spins.", "The band gap is direct, at Γ."], "on_the_method": {"known_error": "On compounds with a large volume per atom in our tests, it missed measured formation enthalpies by 0.06 eV per atom and volumes by 1.7% on average. Its competing phases and elements may have used any of our builds. Put on one zero, their energies agreed within 0.13 meV per atom in nine of ten, but about one magnetic run in fifty ended in another state."}}, "run_times": {"relaxation_and_ground_state": ["The learned potential PET-MAD, first guess at the structure, which DFT may not use (16 atoms): 16 s on 4 vCPUs (AMD EPYC).", "r²SCAN+rVV10 single point (16 atoms, 24 k-points, spin-polarised): 21 s on 4 vCPUs (Intel Xeon).", "r²SCAN+rVV10 single point (16 atoms, 96 k-points): 3 s on 16 vCPUs (AMD EPYC).", "r²SCAN+rVV10 relaxation (16 atoms, 24 k-points, 6 steps): 5 s on 16 vCPUs (AMD EPYC).", "r²SCAN+rVV10 single point with band energies (16 atoms, 24 k-points, bands at 76 k-points): 5 s on 16 vCPUs (AMD EPYC).", "r²SCAN+rVV10 single point with band energies (16 atoms, 24 k-points, bands at 5 k-points): 19 s on 4 vCPUs (Intel Xeon).", "Together these used 7.2 vCPU-minutes."]}}